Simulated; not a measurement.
{"formula": "Y3Mg8", "space_group": "R-3m", "property": "plasma frequency and Fermi velocity", "method": {"name": "r²SCAN", "program": "The DFT code and BoltzTraP2 26.3.1", "known_error": "In our tests on 28 metals, its plasma frequencies missed the measured ones by 13% in the median and were mostly too high, most of all in the magnets Fe and FeSn, at 1.7 and 2.6 times the measured."}, "notes": ["BoltzTraP2 interpolated the bands from 598 irreducible k-points. The sums over the Fermi surface are at 300 K, without spin–orbit coupling. The plasma frequency is Drude's, unscreened. All electrons are taken to have one mean free path λ, which isn't calculated. Correlations that make electrons heavier are left out."], "structure": {"cell": {"a": 5.191, "c": 35.258}, "sites": [["Y", "3a", 0, 0, 0], ["Y", "6c", 0, 0, 0.4513], ["Mg", "6c", 0, 0, 0.0887], ["Mg", "6c", 0, 0, 0.1761], ["Mg", "6c", 0, 0, 0.2725], ["Mg", "6c", 0, 0, 0.3621]], "relaxed_in": "r²SCAN", "starting_structure": "a calculated one from the Alexandria database"}, "values": {"plasma_frequency_eV": 3.26, "rms_fermi_velocity_1e5_m_per_s": 4.51, "resistivity_times_mean_free_path_1e-16_ohm_m2": 22.2, "lowest_plasma_frequency_eV": 3.22, "highest_plasma_frequency_eV": 3.29, "resistivity_times_mean_free_path_along_best_axis_1e-16_ohm_m2": 21.5, "resistivity_times_mean_free_path_along_worst_axis_1e-16_ohm_m2": 23.9}, "ground_state": {"method": "r²SCAN", "program": "dft", "energy_above_hull_meV_per_atom": 23, "magnetic_order": "none"}, "notes_on_the_results": {"notes": ["The plasma frequency is 3.29 eV in the ab plane and 3.22 along c, with a root mean square of 3.26. On their own k-mesh, these sums have 0.50 states per eV and atom at the Fermi level.", "The resistivity times λ is 21.5 × 10⁻¹⁶ Ω m² in the ab plane and 23.9 along c, with a harmonic mean of 22.2."]}, "run_times": {"this_property": ["r²SCAN single point with band energies (11 atoms, 200 k-points, bands at 42 k-points): 23 s on 4 vCPUs (AMD EPYC).", "r²SCAN single point with band energies, 6 runs (11 atoms, 200 k-points): from 10 s (bands at 88 k-points) to 22 s (bands at 598 k-points) on 16 vCPUs (AMD EPYC), summing to 1.7 min.", "BoltzTraP2, band interpolation and Boltzmann transport, 4 runs (11 atoms, 6 bands): from 5 s (42 irreducible k-points) to 6 s (598 irreducible k-points) on 4 vCPUs (AMD EPYC), summing to 22 s.", "Together these used 30 vCPU-minutes."]}}